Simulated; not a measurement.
{"formula": "Ce3AgSiS7", "space_group": "P6_3", "property": "electric field gradients and quadrupole couplings", "method": {"name": "r²SCAN", "program": "dft", "known_error": "In our tests on 74 crystals, none a known magnet or with a U, 83 quadrupole couplings lay typically 10% from the measured ones, but small ones can be far off, and in four salts with nearly degenerate d orbitals Fe's Mössbauer splittings were mostly 1.6 to 3 times too large."}, "notes": ["The gradients are for atoms at rest. Vzz is the tensor's principal value of largest size. A coupling is the size of eQVzz/h, for the isotope's tabulated quadrupole moment Q (Stone, IAEA, INDC(NDS)-0833, 2021). A site's number counts its element's sites in the structure's order.", "Spin–orbit coupling is left out, which can move the gradients at and beside Ce. In our tests it moved some heavy elements' by next to nothing, and Bi's in Bi₂Se₃ by over half.", "The gradients are those of the magnetic state, whose order, uneven filling of the orbitals or slight distortion can give a site a gradient or an asymmetry that the structure's symmetry forbids. Where it makes a site's atoms differ, the largest is given. An NQR line leaves out the hyperfine field of that order, which would split it.", "The remaining notes are on the crystal's structure and ground state.", "r²SCAN leaves the 4f electron of trivalent Ce at the Fermi level, which can make an insulator a metal. A partly filled 4f shell has several states in r²SCAN, and a calculation can end in one that is up to 0.1 eV per atom above the lowest.", "r²SCAN can choose the wrong magnetic order, or give one to a crystal that really has none."], "caution": "Some of these results are doubtful; see the notes after them.", "values": {"sites": {"Ag": {"Vzz_1e21_V_per_m2": 16.0, "asymmetry": 0.0}, "Ce": {"Vzz_1e21_V_per_m2": null}, "Si": {"Vzz_1e21_V_per_m2": -0.9, "asymmetry": 0.0}, "S1": {"Vzz_1e21_V_per_m2": 9.61, "asymmetry": 0.0, "Vzz_axis": "along c (towards a neighbouring Si)", "isotope": "33S", "quadrupole_coupling_size_MHz": 16.1, "highest_NQR_line_MHz": 8.06}, "S2": {"Vzz_1e21_V_per_m2": 3.74, "asymmetry": 0.48, "Vzz_axis": "towards a neighbouring Ag", "isotope": "33S", "quadrupole_coupling_size_MHz": 6.28, "highest_NQR_line_MHz": 3.25}, "S3": {"Vzz_1e21_V_per_m2": 9.97, "asymmetry": 0.07, "Vzz_axis": "towards a neighbouring Si", "isotope": "33S", "quadrupole_coupling_size_MHz": 16.7, "highest_NQR_line_MHz": 8.37}}}, "structure": {"cell": {"a": 10.39, "c": 5.79}, "sites": [["Ag", "2a", 0, 0, 0], ["Ce", "6c", 0.1239, 0.3599, 0.4527], ["Si", "2b", "1/3", "2/3", 0.8638], ["S", "2b", "1/3", "2/3", 0.2274], ["S", "6c", 0.0894, 0.2655, 0.9676], ["S", "6c", 0.117, 0.5913, 0.7221]], "relaxed_in": "r²SCAN", "starting_structure": "a calculated one from the Materials Project"}, "ground_state": {"method": "r²SCAN", "program": "dft", "energy_above_hull_meV_per_atom": 0, "magnetic_order": "antiferromagnetic", "kind_of_order_is_decided_in_this_method": false}, "notes_on_the_results": {"notes": ["In 10²¹ V/m², Vzz comes out as −6.8 (asymmetry 0.93) at Ce. That isn't given as a value, since the f shell may be partly filled, and this calculation can't be relied on for which of its orbitals are filled.", "Where the asymmetry is near 1, Vzz's sign and axis say little.", "The remaining notes are on the crystal's structure and ground state.", "The magnetic order is undecided, since the lowest states are too close to rank with confidence.", "Beside the open 4f shell of trivalent Ce, the gap in r²SCAN usually opens at the 4f levels, and one of this size was typically a third of HSE06's in our tests."]}, "run_times": {"this_property": ["r²SCAN single point with electric field gradients, with its SCF unconverged, 4 runs (24 atoms, 112 k-points, spin-polarised): 21 to 32 min each on 16 vCPUs (AMD EPYC), summing to 1.7 h.", "r²SCAN single point with electric field gradients, 2 runs (24 atoms, 112 k-points, spin-polarised): 57 to 99 min each on 32 vCPUs (AMD EPYC).", "r²SCAN single point, with its SCF unconverged (24 atoms, 112 k-points, spin-polarised): 19 min on 16 vCPUs (AMD EPYC).", "r²SCAN single point (24 atoms, 112 k-points, spin-polarised): 67 min on 32 vCPUs (AMD EPYC).", "Together these used 152 vCPU-hours."]}}